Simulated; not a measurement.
{"formula": "VO2", "space_group": "P4_2/mnm", "property": "magnetic ground state among collinear orders", "method": {"name": "r²SCAN", "program": "dft", "known_error": "On oxides and halides that come out as metals without a U in our tests, it told rightly whether a magnet has a net moment or is an antiferromagnet in 25 of 44, and gave moments to 32 of 38 that have no magnetic order."}, "notes": ["The moments are spins alone, and a site's is that within a sphere whose radius is about 0.4 of its atom's shortest bond.", "The polarisation is averaged over about 0.1 eV.", "A measured crystal that otherwise matches it is reported with a distortion to a lower symmetry, which the calculated one lacks.", "A real form can lie above another if it is made at high pressure or temperature. DFT can also misrank two forms, as r²SCAN puts rutile above anatase, and hcp Co above bcc.", "Without a U, r²SCAN can turn an insulating oxide or halide with moments into a metal.", "r²SCAN can give a metal moments that are too large, or that the real one lacks, and can choose the wrong order."], "caution": "Some of these results are doubtful; see the notes after them.", "values": {"magnetic_order": "ferromagnetic", "kind_of_order_is_decided_in_this_method": true, "net_moment_μB_per_formula_unit": 1.0, "magnetisation_T": 0.4, "site_moments_μB": {"V": 0.89, "O": -0.08}, "spin_polarisation_at_fermi_level_percent": 100, "whole_band_gap_of_the_insulating_spin_eV": 2.23, "list_of_orders": [{"order": "parallel spins", "energy_meV_per_magnetic_atom": 0}, {"order": "spins opposed in none of the V–V pairs at 2.83 Å, 1/4 at 3.51 Å and half at 4.54 Å", "energy_meV_per_magnetic_atom": 51}, {"order": "spins opposed in half of the V–V pairs at 2.83 Å, 1/4 at 3.51 Å and 1/4 at 4.54 Å", "energy_meV_per_magnetic_atom": 77}, {"order": "spins opposed in none of the V–V pairs at 2.83 Å, half at 3.51 Å and all at 4.54 Å", "energy_meV_per_magnetic_atom": 87}, {"order": "spins opposed in all of the V–V pairs at 2.83 Å, half at 3.51 Å and half at 4.54 Å", "energy_meV_per_magnetic_atom": 122}]}, "structure": {"cell": {"a": 4.54, "c": 2.83}, "sites": [["V", "2a", 0, 0, 0], ["O", "4f", 0.3002, 0.3002, 0]], "relaxed_in": "r²SCAN", "starting_structure": "a calculated one from the Materials Project"}, "measured": ["Measurements find no magnetic order, down to 10 K, by magnetic susceptibility, on a polycrystal, for the crystal whose published structure has space group P2_1/c (Zhang et al., Scientific Reports, 2018)."], "ground_state": {"method": "r²SCAN", "program": "dft", "energy_above_hull_meV_per_atom": 14}, "notes_on_the_results": {"notes": ["By their coarse meshes of k-points, the list's energies can be several meV off.", "The crystal lies 14 meV per atom above another structure of this formula, a measured one (COD 1530870) in space group C2/m.", "This is the lowest state found from 16 collinear starts. The list's distances and energies, per V, are from rougher runs with fewer k-points, on the structure relaxed from parallel spins. With the two compared states relaxed and with the full k-points, the best other state lies 20 meV per V higher. The best other state turns over less often than the simplest orders do, as with two layers up and two down. Against parallel spins, one of the simplest lies at +87 meV per V with the full k-points, and any that had only a rougher run may lie lower. The list leaves out further states, from +93 up.", "It is a half-metal, with its gap in the minority spin."]}}